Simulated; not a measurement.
{"formula": "UV3O10", "space_group": "P-1", "property": "band gap", "method": {"name": "HSE06, without phonons or spin–orbit coupling, but for the values that name the coupling", "program": "dft", "known_error": "In our tests on seven magnetic oxides of Ti or V, HSE06's gap was 0.9 to 2.2 eV wider than the measured one."}, "notes": ["Whether the gap is direct is judged in the zone of the magnetic cell, which is twice as large as the crystal's primitive cell and folds its bands.", "HSE06 can hold up moments and open a false gap in a compound that is really a metal, as many with one d electron or a mixed valence are.", "That is with the moments along c, and is only an estimate, since a magnet's band edges may be other states in the two methods.", "The remaining notes are on the crystal's structure and ground state.", "r²SCAN+U can choose the wrong magnetic order, or give one to a crystal that really has none.", "A U can give moments to a compound with one d electron that really has none, as it does the metal SrVO₃, and VO₂, whose ions really pair.", "With a U, an order of the d orbitals can distort a crystal far more than it really does."], "structure": {"cell": {"a": 6.908, "b": 6.949, "c": 8.864, "alpha": 67.01, "beta": 79.17, "gamma": 60.44}, "sites": [["U", "2i", 0.2491, 0.3811, 0.2495], ["V", "2i", 0.2419, 0.1099, 0.8069], ["V", "2i", 0.2531, 0.6631, 0.6957], ["V", "2i", 0.2537, 0.8789, 0.2571], ["O", "2i", 0.0368, 0.1905, 0.2484], ["O", "2i", 0.0436, 0.7959, 0.2387], ["O", "2i", 0.1728, 0.4071, 0.755], ["O", "2i", 0.2413, 0.7628, 0.4929], ["O", "2i", 0.242, 0.2756, 0.4668], ["O", "2i", 0.2568, 0.9974, 0.0057], ["O", "2i", 0.2576, 0.4854, 0.0326], ["O", "2i", 0.3311, 0.8405, 0.7431], ["O", "2i", 0.4558, 0.9708, 0.2484], ["O", "2i", 0.4622, 0.5676, 0.2594]], "relaxed_in": "r²SCAN+U (U = 1 eV on uranium and 1 eV on V)", "starting_structure": "a calculated one from the Materials Project"}, "values": {"band_gap_eV": 2.29, "gap_type": "direct", "least_direct_gap_eV": 2.29, "band_gap_with_spin_orbit_eV": 2.29, "sizes_of_the_largest_moments_within_atomic_spheres_μB": {"V": 0.72}}, "ground_state": {"method": "r²SCAN+U", "program": "dft", "energy_above_hull_meV_per_atom": 0, "band_gap_eV": 0.95, "band_gap_with_spin_orbit_eV": 0.94, "magnetic_order": "antiferromagnetic"}, "notes_on_the_results": {"notes": ["Spin–orbit coupling doesn't change the gap in r²SCAN+U on this structure, and so is taken not to change HSE06's.", "The remaining notes are on the crystal's structure and ground state.", "The crystal's relaxation began in space group Fddd with 28 atoms in the primitive cell, and didn't keep that symmetry."]}, "run_times": {"this_property": ["HSE06 single point with band energies (56 atoms, 12 k-points, bands at 12 k-points, spin-polarised): 46 min on 32 vCPUs (AMD EPYC)."]}}